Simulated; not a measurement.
{"material": "amorphous SiO₂/largely crystalline HfO₂ with an oxide layer of 50% Lu and 50% Nb, at 3.6×10¹⁴ cations/cm²", "family": "thinner and thicker dipole layers between amorphous silica and largely crystalline hafnia", "design": {"dopant": "Lu", "codopant": "Nb", "share": 50, "cations": 4}, "added_cations_1e14_per_cm2": {"Lu": 1.81, "Nb": 1.81}, "method": "Learned potentials made this structure. NEP89 quenched the two films, and PET-MAD relaxed them, and then, with every mass set to 25 u, melted the middle of the stack at 5000 K, held it at 3200 K for 4.5 ps, cooled it to 1400 K in 9 ps and then to 100 K, and relaxed it. r²SCAN at 500 eV (PAW, Γ point, dipole correction) then relaxed it for up to 12 steps, towards 0.12 eV/Å. Atoms tagged 0 stayed where the potentials put them, and those tagged 2 moved as one body. The undoped stacks' and crystalline oxides' values were calculated beforehand in the DFT code, with the same PAW files. A threshold shift is the vacuum step of a blank, which is the same stack with a layer of HfO₂, less this stack's. The blank's layer has as many cations as this one. What HSE06 adds to the blank is taken from a blank with eight. No cell was tested for whether bonds still join the silica to the hafnia.", "check_against_measurements": "At this dose the method failed its check. With La, Al and Y, mean shifts from the blank were 0.165 V off, where predicting no shift gives 0.166, though the three came out in the measured order. From the stack with no layer, which wasn't the check's zero, they were 0.05 V off. The measured values were interpolated or scaled from other doses, and the other elements and quantities are unchecked at this one. No measured shift was compared for Lu. No measured shift was compared for Nb.", "limits": "There is no silicon channel, gate metal or fixed charge, and the layer was put at the interface by hand. The potentials have no explicit long-range electrostatics. PET-MAD's energies favour large dipoles more than r²SCAN's do, so it probably exaggerates differences between layers. The slab's free faces can set its gap. The melt's height is fixed by an assumed volume for each oxide, which the added thickness mostly repeats.", "note": "This is one small glass. Its step scatters from glass to glass by 0.6 to 1.2 V, depending on the layer, so only the mean of many is a prediction. A state's shares are as the DFT code divides it among the atoms, and another division would give other shares.", "zero_of_the_shifts": "The blank only adds HfO₂ to HfO₂, which should shift nothing, yet its vacuum step lies 0.21 ± 0.05 V from that of the stack with no layer, for an unknown cause. So the zero of these shifts is unsure by about that much, and those from the blank were mostly more negative than the measured ones. This layer's mean shift is negative from the blank and positive from the stack with no layer, so the calculation doesn't show which way it moves a threshold.", "threshold_shift_of_all_cells_V": {"mean": -0.045, "standard_error": 0.076, "cells": 127, "mean_from_the_stack_with_no_layer": 0.175}, "r2SCAN": {"vacuum_step_hafnia_less_silica_eV": -1.486, "slab_gap_eV": 3.236, "highest_filled_state_shares": {"O": 0.92, "Si": 0.0, "Hf": 0.04, "Nb": 0.0, "Lu": 0.04}, "lowest_empty_state_shares": {"O": 0.32, "Si": 0.02, "Hf": 0.01, "Nb": 0.65, "Lu": 0.0}, "threshold_shift_V": 0.235, "largest_force_left_eV_per_angstrom": 0.146, "dopants": {"Lu": {"effective_coordination_number": 4.82, "oxygen_bond_angstrom": 2.193, "share_of_its_oxygens_on_Si": 0.3, "share_of_its_oxygens_on_Hf": 0.9}, "Nb": {"effective_coordination_number": 4.27, "oxygen_bond_angstrom": 1.871, "share_of_its_oxygens_on_Si": 0.62, "share_of_its_oxygens_on_Hf": 0.38}}, "Si_O_Si_bridges": 41, "oxygens_on_one_Si": 14, "O_O_bonds": 0}, "structure_from_the_learned_potentials": {"cell_angstrom": [10.5, 10.5, 28.0], "elements": "O O Si O O O O O O Si Si Si Si O O Si O Si O O O Si Si O O Si O O Si O O O O Si O Si Si O O Si O O O O O O O O Si O O O Si O O O O Si Si Si Si O Si Si O O O O O Si O O Hf O O Hf O Hf Hf O O O Hf Hf O O Hf O Hf O Hf O O O Hf O Hf O O O O O Hf O O O O O O O O O O O O O O O O Hf O O Hf Hf O O O Hf O O Hf Hf O O O Hf O O Hf Hf O Hf Hf Hf O Nb Lu O Nb O O O O O Lu O", "tags": "110010010100100011101110111010101001111001101001011001010110000100111010212121212121211122222212111112212222111211112111111211222211222212212122111111111111", "positions_angstrom": [[0.611, 2.385, 13.603], [4.488, 8.492, 9.845], [0.344, 5.976, 6.163], [9.718, 9.804, 5.352], [4.302, 2.334, 10.264], [4.152, 6.838, 7.85], [7.251, 0.693, 5.236], [8.781, 4.366, 11.47], [0.529, 8.757, 7.47], [7.043, 10.311, 11.363], [0.458, 9.596, 8.842], [3.5, 6.407, 6.423], [5.137, 5.407, 11.86], [6.832, 5.11, 6.713], [0.654, 3.058, 7.895], [5.507, 4.121, 6.582], [6.972, 10.363, 9.723], [9.711, 8.768, 11.308], [8.139, 5.208, 9.196], [6.113, 8.684, 7.856], [1.612, 2.398, 10.231], [5.334, 3.453, 9.676], [8.354, 3.775, 10.016], [4.323, 5.068, 5.966], [0.584, 9.401, 11.986], [2.067, 9.442, 11.291], [3.623, 5.41, 12.489], [5.189, 3.599, 8.09], [0.432, 2.132, 9.177], [5.562, 2.706, 5.71], [6.09, 4.405, 12.645], [8.28, 10.356, 7.439], [7.154, 1.273, 12.012], [6.818, 10.139, 8.122], [4.544, 0.043, 5.32], [2.938, 1.949, 11.06], [2.215, 2.4, 13.944], [5.668, 9.591, 11.876], [9.688, 9.155, 9.724], [5.759, 1.071, 5.873], [3.595, 9.379, 7.47], [5.451, 6.998, 11.835], [6.892, 3.072, 9.998], [9.48, 6.137, 7.093], [2.943, 2.652, 12.508], [8.721, 3.647, 7.443], [3.735, 7.748, 5.461], [1.756, 9.128, 9.726], [0.486, 8.895, 5.836], [9.483, 2.593, 9.782], [9.818, 7.166, 11.561], [1.92, 6.02, 6.641], [4.563, 8.34, 8.274], [10.38, 2.928, 16.02], [1.916, 9.595, 5.391], [4.985, 4.89, 10.33], [0.292, 7.362, 5.267], [4.715, 8.376, 11.431], [6.532, 2.006, 18.298], [8.717, 0.44, 5.968], [3.476, 9.358, 5.842], [0.119, 4.393, 5.684], [10.071, 3.192, 6.679], [9.818, 2.753, 14.523], [9.642, 1.796, 5.966], [0.574, 0.648, 8.466], [3.162, 8.445, 11.99], [2.797, 0.377, 11.344], [2.782, 1.267, 14.871], [8.234, 5.179, 7.58], [8.325, 9.389, 11.838], [5.866, 0.78, 7.469], [6.57, 5.887, 21.237], [6.585, 0.536, 19.015], [4.821, 7.0, 20.946], [7.157, 2.803, 13.264], [6.569, 4.514, 22.709], [4.621, 4.103, 18.674], [1.323, 3.223, 22.337], [8.524, 0.07, 16.958], [3.072, 4.514, 22.708], [4.768, 5.308, 17.164], [8.322, 8.473, 22.333], [9.879, 1.535, 17.357], [1.324, 9.728, 20.751], [8.259, 5.414, 17.129], [9.848, 6.675, 17.021], [9.98, 0.313, 19.131], [3.07, 5.887, 21.235], [3.071, 9.764, 22.709], [10.071, 0.64, 21.233], [10.071, 4.516, 22.71], [3.072, 2.073, 22.764], [6.572, 7.323, 22.762], [1.276, 9.677, 18.595], [1.323, 4.478, 20.754], [3.073, 6.62, 17.14], [9.666, 6.898, 15.059], [6.593, 5.587, 19.132], [5.068, 10.447, 16.823], [7.817, 6.529, 13.141], [8.32, 4.478, 20.755], [8.322, 3.223, 22.337], [1.188, 5.622, 17.076], [10.071, 2.075, 22.761], [3.07, 7.323, 22.76], [4.821, 1.752, 20.947], [10.071, 7.326, 22.761], [5.965, 2.173, 14.553], [2.147, 8.295, 17.563], [8.611, 1.67, 14.479], [8.32, 9.728, 20.749], [2.521, 3.838, 14.755], [6.526, 3.171, 19.398], [2.803, 3.139, 18.202], [7.873, 2.456, 17.488], [8.321, 7.002, 20.946], [3.0, 5.591, 19.09], [6.679, 8.442, 18.873], [8.445, 9.351, 18.532], [5.167, 2.402, 17.531], [7.151, 9.453, 14.378], [8.318, 4.23, 18.713], [6.571, 0.637, 21.237], [10.128, 3.066, 18.699], [3.165, 0.114, 18.99], [10.07, 9.766, 22.703], [1.322, 8.473, 22.333], [4.821, 9.725, 20.752], [1.323, 1.755, 20.946], [6.411, 6.785, 17.48], [1.235, 4.35, 18.656], [4.822, 4.476, 20.752], [6.572, 2.073, 22.763], [6.572, 9.764, 22.708], [4.822, 8.471, 22.336], [4.616, 7.766, 17.774], [8.321, 1.754, 20.946], [3.071, 0.637, 21.238], [7.723, 7.7, 14.793], [1.321, 7.003, 20.945], [4.957, 9.546, 18.559], [10.07, 5.888, 21.238], [4.822, 3.222, 22.335], [1.182, 0.604, 17.194], [9.344, 5.697, 12.723], [3.306, 1.343, 16.87], [8.117, 7.951, 16.912], [2.451, 5.483, 13.897], [9.99, 5.595, 19.093], [8.972, 4.046, 13.952], [0.766, 5.566, 13.199], [2.91, 6.748, 15.126], [10.158, 8.299, 18.356], [6.861, 0.554, 15.513], [6.179, 6.833, 15.522]]}, "structure_after_r2SCAN": {"cell_angstrom": [10.5, 10.5, 28.0], "elements": "O O Si O O O O O O Si Si Si Si O O Si O Si O O O Si Si O O Si O O Si O O O O Si O Si Si O O Si O O O O O O O O Si O O O Si O O O O Si Si Si Si O Si Si O O O O O Si O O Hf O O Hf O Hf Hf O O O Hf Hf O O Hf O Hf O Hf O O O Hf O Hf O O O O O Hf O O O O O O O O O O O O O O O O Hf O O Hf Hf O O O Hf O O Hf Hf O O O Hf O O Hf Hf O Hf Hf Hf O Nb Lu O Nb O O O O O Lu O", "tags": "110010010100100011101110111010101001111001101001011001010110000100111010212121212121211122222212111112212222111211112111111211222211222212212122111111111111", "positions_angstrom": [[0.439, 2.38, 13.793], [4.474, 8.489, 9.846], [0.344, 5.976, 6.163], [9.718, 9.804, 5.352], [4.169, 2.354, 10.313], [4.152, 6.838, 7.85], [7.251, 0.693, 5.236], [8.633, 4.323, 11.489], [0.529, 8.757, 7.47], [6.997, 10.347, 11.366], [0.458, 9.596, 8.842], [3.5, 6.407, 6.423], [5.014, 5.414, 11.944], [6.832, 5.11, 6.713], [0.654, 3.058, 7.895], [5.507, 4.121, 6.582], [6.947, 10.382, 9.723], [9.63, 8.757, 11.289], [8.1, 5.183, 9.193], [6.113, 8.684, 7.856], [1.496, 2.404, 10.305], [5.22, 3.461, 9.701], [8.257, 3.745, 10.02], [4.323, 5.068, 5.966], [0.535, 9.278, 11.992], [2.018, 9.418, 11.309], [3.54, 5.504, 12.693], [5.189, 3.599, 8.09], [0.38, 2.134, 9.179], [5.562, 2.706, 5.71], [6.02, 4.458, 12.719], [8.28, 10.356, 7.439], [7.07, 1.308, 12.024], [6.818, 10.139, 8.122], [4.544, 0.043, 5.32], [2.818, 1.959, 11.146], [2.045, 2.501, 14.086], [5.643, 9.59, 11.883], [9.675, 9.162, 9.713], [5.759, 1.071, 5.873], [3.595, 9.379, 7.47], [5.408, 6.987, 11.845], [6.778, 3.083, 10.023], [9.48, 6.137, 7.093], [2.777, 2.618, 12.627], [8.721, 3.647, 7.443], [3.735, 7.748, 5.461], [1.744, 9.127, 9.736], [0.486, 8.895, 5.836], [9.405, 2.584, 9.752], [9.568, 7.142, 11.486], [1.92, 6.02, 6.641], [4.563, 8.34, 8.274], [10.106, 2.958, 16.213], [1.916, 9.595, 5.391], [4.819, 4.861, 10.422], [0.292, 7.362, 5.267], [4.692, 8.375, 11.434], [6.198, 2.202, 18.636], [8.717, 0.44, 5.968], [3.476, 9.358, 5.842], [0.119, 4.393, 5.684], [10.071, 3.192, 6.679], [9.632, 2.789, 14.686], [9.642, 1.796, 5.966], [0.574, 0.648, 8.466], [3.138, 8.44, 11.996], [2.696, 0.376, 11.404], [2.613, 1.514, 15.176], [8.234, 5.179, 7.58], [8.304, 9.474, 11.844], [5.866, 0.78, 7.469], [6.203, 6.054, 21.628], [6.247, 0.734, 19.38], [4.454, 7.168, 21.337], [7.012, 2.787, 13.337], [6.202, 4.682, 23.1], [4.308, 4.31, 19.049], [0.955, 3.391, 22.728], [8.164, 0.286, 17.3], [2.705, 4.682, 23.099], [4.407, 5.507, 17.521], [7.954, 8.641, 22.724], [9.548, 1.719, 17.668], [0.956, 9.896, 21.142], [8.02, 5.667, 17.559], [9.658, 6.98, 17.621], [9.623, 0.547, 19.495], [2.703, 6.054, 21.626], [2.703, 9.932, 23.1], [9.704, 0.808, 21.624], [9.704, 4.684, 23.101], [2.704, 2.241, 23.155], [6.204, 7.491, 23.153], [0.877, 9.839, 18.981], [0.955, 4.646, 21.144], [2.684, 6.76, 17.468], [9.624, 7.378, 15.741], [6.206, 5.762, 19.482], [4.784, 10.644, 17.166], [7.925, 6.619, 13.529], [7.952, 4.646, 21.146], [7.954, 3.39, 22.728], [0.865, 5.682, 17.473], [9.704, 2.243, 23.152], [2.703, 7.49, 23.151], [4.454, 1.919, 21.338], [9.704, 7.494, 23.152], [5.751, 2.145, 14.553], [1.495, 8.293, 17.925], [8.384, 1.747, 14.632], [7.952, 9.896, 21.14], [2.25, 4.025, 14.762], [6.181, 3.342, 19.77], [2.482, 3.279, 18.604], [7.537, 2.674, 17.838], [7.953, 7.17, 21.337], [2.67, 5.762, 19.47], [6.262, 8.626, 19.272], [8.015, 9.592, 18.924], [4.828, 2.608, 17.88], [7.087, 9.501, 14.686], [7.986, 4.438, 19.076], [6.203, 0.805, 21.628], [9.79, 3.263, 18.979], [2.791, 0.205, 19.331], [9.703, 9.934, 23.094], [0.955, 8.641, 22.724], [4.453, 9.892, 21.143], [0.955, 1.922, 21.337], [6.06, 6.988, 17.824], [0.923, 4.481, 19.061], [4.455, 4.644, 21.142], [6.205, 2.241, 23.154], [6.204, 9.932, 23.099], [4.454, 8.638, 22.727], [4.184, 8.01, 18.025], [7.954, 1.922, 21.337], [2.703, 0.805, 21.628], [7.68, 7.783, 15.221], [0.953, 7.171, 21.336], [4.605, 9.733, 18.905], [9.703, 6.056, 21.628], [4.455, 3.39, 22.726], [0.847, 0.74, 17.55], [9.198, 5.695, 12.702], [2.965, 1.51, 17.222], [7.786, 8.169, 17.398], [2.265, 5.701, 14.022], [9.688, 5.756, 19.535], [8.883, 4.088, 14.007], [0.544, 5.82, 13.324], [2.651, 6.803, 15.426], [9.716, 8.535, 19.014], [6.58, 0.633, 15.728], [6.062, 6.929, 15.87]]}, "run_times": ["melt and quench of 2 cells with the learned potential PET-MAD, 64 runs (156 atoms): 2,317 to 8,830 s each on 4 vCPUs (AMD EPYC, Intel Xeon).", "r²SCAN relaxation, 128 runs (156 atoms): 82 to 700 s each on 16 vCPUs (AMD EPYC, Intel Xeon).", "HSE06 single point, 4 runs (156 atoms): 394 to 645 s each on 16 vCPUs (AMD EPYC, Intel Xeon)."]}